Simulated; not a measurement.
{"formula": "CsAgCl2", "space_group": "Cmcm", "property": "effective masses", "method": {"name": "r²SCAN+rVV10 without spin–orbit coupling or phonons, as the bare bands' conductivity masses, averaged over each edge's carriers at 300 K", "program": "The DFT code and BoltzTraP2 26.3.1", "known_error": "In our tests against HSE06 with spin–orbit coupling, r²SCAN's mean masses were 8% off for the electrons of 12 semiconductors and 13% off for the holes of nine, which were mostly too light."}, "notes": ["A carrier's mass is the harmonic mean over directions.", "The distance to the next band is the least at one k-point, among the states within 0.1 eV of the edge.", "Spin–orbit coupling splits a degenerate valence top, and can make the holes' density-of-states mass lighter.", "Coordinates of k are in the reciprocal axes of the conventional cell.", "The remaining notes are on the crystal's structure and ground state.", "r²SCAN+rVV10 puts Cu's and Ag's filled d levels too high, so such a compound's gap is typically 1 to 2 eV too narrow, and can close."], "structure": {"cell": {"a": 4.348, "b": 19.109, "c": 5.576}, "sites": [["Cs", "4c", 0, 0.0838, 0.25], ["Ag", "4c", 0, 0.3007, 0.25], ["Cl", "4c", 0, 0.4325, 0.25], ["Cl", "4c", 0, 0.724, 0.25]], "relaxed_in": "r²SCAN+rVV10", "starting_structure": "a measured one from the Crystallography Open Database"}, "values": {"electron_mass_mₑ": 0.42, "electron_masses_by_direction_mₑ": {"along a": 0.39, "along c": 0.43, "along b": 0.43}, "electron_density_of_states_mass_mₑ": 0.41, "effective_density_of_conduction_states_at_300_K_per_cm3": 6.6e+18, "conduction_bottom_at": "Γ", "distance_to_the_next_conduction_band_eV": 1.13, "hole_mass_mₑ": 1.5, "hole_masses_by_direction_mₑ": {"along c": 0.57, "along a": 3.8, "along b": 32}, "hole_density_of_states_mass_mₑ": 5.6, "effective_density_of_valence_states_at_300_K_per_cm3": 3.4e+20, "valence_top_at": "near k = (0.45, 0.15, 0.5)", "distance_to_the_next_valence_band_eV": 0.0}, "ground_state": {"method": "r²SCAN+rVV10", "program": "dft", "energy_above_hull_meV_per_atom": 0, "magnetic_order": "none"}, "notes_on_the_results": {"notes": ["Two bands meet at the valence top."]}, "run_times": {"this_property": ["r²SCAN+rVV10 single point with band energies, 2 runs (8 atoms, 40 k-points): 8 s (bands at 1 k-point) and 12 s (bands at 56 k-points) on 4 vCPUs (AMD EPYC).", "r²SCAN+rVV10 single point with band energies, 5 runs (8 atoms, 40 k-points): from 7 s (bands at 320 k-points) to 9 s (bands at 249 k-points) on 16 vCPUs (AMD EPYC), summing to 41 s.", "BoltzTraP2, band interpolation and Boltzmann transport (8 atoms, 3 bands, 743 irreducible k-points): 27 s on 4 vCPUs (AMD EPYC).", "Together these used 14 vCPU-minutes."]}}